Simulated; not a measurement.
{"formula": "Rb6Cl5F", "space_group": "C2/m", "property": "refractive index and optical absorption", "method": {"name": "r²SCAN+rVV10 by independent particles, moved to HSE06's gap, without excitons, local fields, phonons or spin–orbit coupling", "program": "dft", "known_error": "In our tests on 54 crystals with direct gaps over 1.2 eV, it missed the refractive index measured below the gap by 3% on average, while Abbe numbers were about a quarter too high, and absorption near the edge was often only half the measured."}, "notes": ["The onsets rest on HSE06's gap, which is too narrow in such halides, and leave out excitons, which lower a real edge and so take back part of that error. In our tests on five, that gap lay from 1.5 eV under the measured edge of absorption to 0.3 above it.", "The remaining notes are on the crystal's structure and ground state.", "The gap of a halide in r²SCAN+rVV10 is typically 25 to 35% too narrow, by our tests."], "values": {"refractive_index_at_long_wavelengths": 1.54, "electronic_permittivity": 2.36, "refractive_index_at_589_nm": 1.55, "birefringence_at_long_wavelengths": 0.001, "birefringence_at_589_nm": 0.001, "abbe_number": 53, "onset_of_direct_absorption_at_1_per_μm_eV": 6.34, "onset_above_band_gap_eV": 0.02, "onset_of_direct_absorption_at_10_per_μm_eV": 7.27, "direct_absorption_at_589_nm_per_μm": 0, "efficiency_of_an_ideal_solar_cell_0.5_μm_thick_by_direct_absorption_percent": 0.0}, "structure": {"cell": {"a": 7.84, "b": 13.568, "c": 7.819, "beta": 109.66}, "sites": [["Rb", "4i", 0.2733, 0, 0.7353], ["Rb", "8j", 0.2323, 0.3457, 0.7351], ["Cl", "2a", 0, 0, 0], ["Cl", "4g", 0, 0.3263, 0], ["Cl", "4h", 0, 0.1654, 0.5], ["F", "2d", 0, 0.5, 0.5]], "relaxed_in": "r²SCAN+rVV10", "starting_structure": "a calculated one from the Alexandria database"}, "ground_state": {"method": "r²SCAN+rVV10", "program": "dft", "energy_above_hull_meV_per_atom": 30, "magnetic_order": "none"}, "notes_on_the_results": {"notes": ["Every transition is moved up by 0.84 eV, which makes the least direct gap 6.31 eV, as in HSE06. That is also its band gap.", "The transition across r²SCAN+rVV10's least direct gap, at Γ, is allowed: its Kane energy 2|p|²/m is 3.25 eV, as a mean over polarisations. That is summed over the 2 transitions within about 0.03 eV of the lowest. Another strong transition lies only 0.03 eV higher, and isn't counted.", "The polarisations' onsets lie close together: their spread, from where one reaches 1 per μm to where all do, is 0.03 eV.", "Up to 13 eV, the mean ε₂, smoothed by 0.1 eV, has peaks of 3.0 at 9.3 eV and 3.4 at 11.5 eV."]}, "run_times": {"this_property": ["HSE06 single point with band energies (12 atoms, 18 k-points, bands at 4 k-points): 14 s on 16 vCPUs (Intel Xeon).", "r²SCAN+rVV10 single point with independent-particle optics (12 atoms, 36 k-points, 116 bands, k·p interpolation between the k-points): 70 s on 4 vCPUs (Intel Xeon).", "r²SCAN+rVV10 single point with independent-particle optics (12 atoms, 36 k-points, 1 k-point for the optics, 37 empty bands): 40 s on 4 vCPUs (Intel Xeon).", "Together these used 11 vCPU-minutes."]}}